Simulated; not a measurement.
{"formula": "Y2Mo4O15", "space_group": "P2_1/c", "property": "point defect", "of": {"defect": "Zr on Y's site"}, "method": {"name": "HSE06 supercell at one k-point, with the atoms held where r²SCAN left them after a search in PBEsol, and corrected for its size", "program": "VASP 6.6.1, with our DFT code for the band gap and the permittivities, and pydefect 0.10.1 for the correction"}, "notes": ["Charges from +1 to −3 were calculated, in a supercell of 84 atoms whose images lie 11.0 Å apart. There, at one mean-value k-point, away from Γ, VASP relaxed 19 defect structures with PBEsol, and then, with r²SCAN, the best at each charge that the defect held. A relaxation stops, often at its first step in the second functional, once it is predicted to gain under 4 meV more in the first or 8 meV in the second, and that gain is counted. One that runs out of steps may have up to 50 meV left. The size correction (after Kumagai and Oba) uses a static permittivity of 8.0 to 9.1 by axis.", "Only the nearest neighbours are listed, so longer bonds may be left out.", "In such a compound of Mo, HSE06's gap may be too wide as well as too narrow, and the levels' depths err with it.", "The remaining notes are on the crystal's structure and ground state.", "In a wide-gap oxide of Ti, V, Nb, Ta, Mo or W, the gap in r²SCAN is typically 0 to 15% below the measured edge of absorption, by our tests."], "caution": "Some of these results are doubtful; see the notes after them.", "structure": {"cell": {"a": 6.818, "b": 9.605, "c": 10.587, "beta": 105.27}, "sites": [["Y", "4e", 0.2892, 0.0231, 0.7246], ["Mo", "4e", 0.1196, 0.0962, 0.1551], ["Mo", "4e", 0.4195, 0.7435, 0.9893], ["O", "2a", 0, 0, 0], ["O", "4e", 0.0523, 0.0292, 0.2914], ["O", "4e", 0.1108, 0.2227, 0.6461], ["O", "4e", 0.2557, 0.6352, 0.3843], ["O", "4e", 0.2814, 0.6529, 0.0821], ["O", "4e", 0.3767, 0.0567, 0.1812], ["O", "4e", 0.3802, 0.168, 0.9006], ["O", "4e", 0.4791, 0.1266, 0.6039]], "relaxed_in": "r²SCAN", "starting_structure": "a measured one from the Crystallography Open Database"}, "values": {"host_band_gap_eV": 4.8, "stable_charges": [1, 0], "further_charges_may_be_stable": true, "transition_levels": [{"charges": "+1/0", "above_valence_band_eV": 4.16, "below_conduction_band_eV": 0.64}]}, "ground_state": {"method": "r²SCAN", "program": "our DFT code", "energy_above_hull_meV_per_atom": 0, "magnetic_order": "none"}, "notes_on_the_results": {"notes": ["VASP then ran HSE06 on two of the defect's structures and on the perfect cell, with the atoms held. Those are the states that were stable in r²SCAN or might become so, with any other spin that lay lowest in PBEsol but that neither of the two could hold, and the hybrid hasn't tested any other charge. The valence-band top is the perfect cell's highest level, moved by r²SCAN's step from its k-point to the true top, and the gap of 4.8 eV is HSE06's by our DFT code.", "As the Fermi level rises through the gap, the defect's charge goes from +1 to 0. (+1/0) lies 4.16 eV above the valence-band top and 0.64 eV below the conduction-band bottom. No negative state was found to be stable in the gap (but no starting structure put a second electron into the first one's distortion).", "Counting from the valence-band top, the study from r²SCAN's energies, in the same gap, has (+1/0) at 3.61 eV. That study's energy at a charge of 0 isn't plain r²SCAN's, whose self-interaction tends to spread a carrier. The trapped electron's energy is taken from its orbital, as calculated in the same structure without that carrier.", "At a charge of +1, it has 7 O at 2.11 to 2.26 Å, where Y had 7 O at 2.26 to 2.36 Å. At a charge of 0, with one unpaired electron and 75% of the atoms' spin on one Mo, it has 7 O at 2.04 to 2.29 Å, where Y had 7 O at 2.26 to 2.36 Å.", "At a charge of 0, HSE06 leaves a force of 0.9 eV/Å, net of any in the perfect cell, on an atom, so that state might gain up to some tenths of an eV by relaxing. With self-interaction taken out, the study in r²SCAN traps an electron 1.19 eV from the conduction-band bottom, at a charge of 0. Methods can differ by half an eV or more on such a carrier, even on one structure.", "Where Zr has a partly filled d or f shell, its levels are less sure, since its structures and spins come from semilocal functionals, and a hybrid too can misplace such a shell. At a charge of −1 the extra electrons spread widely from each of the search's usual starting structures that settled in PBEsol, whose conduction band lies too low. So four distorted starting structures were relaxed again at a k-point where that band lies 0.09 eV higher. None gave a settled structure with those electrons localised in the gap. A DX centre isn't ruled out."], "on_the_method": {"known_error": "Twenty donors' levels were 0.13 eV from measured ones on average, but the eight deeper than 0.1 eV were 0.3 off and the worst 1.2."}}, "run_times": {"this_property": ["Our DFT code, r²SCAN single point (42 atoms, 20 k-points): 65 s on 4 vCPUs (Intel Xeon Platinum 8259CL).", "Our DFT code, HSE06 single point with band energies (42 atoms, 12 k-points, bands at 2 k-points): 2.4 min on 32 vCPUs (AMD EPYC).", "Our DFT code, r²SCAN single point with band energies (42 atoms, 36 k-points, bands at 4 k-points): 15 s on 16 vCPUs (AMD EPYC).", "Our DFT code, r²SCAN DFPT Γ-point phonons, permittivity and Born charges with their ground state (42 atoms, 20 k-points, further k-points of its own for the field's response): 2.8 min on 16 vCPUs (AMD EPYC).", "pydefect, finite-size charge corrections, 28 runs: 2 to 4 s each on 4 vCPUs, summing to 80 s.", "Its runs, timed or not, include those on the perfect crystal, and the semilocal search for the defect's structures."]}}